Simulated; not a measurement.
{"formula": "KLiBeH4", "space_group": "P2_1/m", "property": "orbital make-up of the electronic states", "method": {"name": "r²SCAN, with Löwdin's projections of the states", "program": "our DFT code", "known_error": "In our tests on 61 crystals, our DFT code and VASP agreed within 0.05 eV on a centre and 1 point on a share nine times in ten, but another choice of orbitals often changes a share by 10 to 60% of itself, and typically moves a centre by 0.1 eV, or by 0.3 for an early metal's d and 0.7 for a metal's p."}, "notes": ["Our DFT code projects the states on free atoms' orbitals, made orthogonal by Löwdin's method, and our own script averages over energy, so counts and shares are approximate.", "A shell's centre is the mean energy of the middle 80% of its filled states, over all its element's atoms, and its marks are the means around their 10% and 90% points. Its count includes its share of the bonds, so a formally empty shell has one too.", "Energies are from the valence-band top, and states are counted down to −12 eV, or −17 for K 3p. A shell may have gaps between its marks, so its centre is a mean and needn't be a level. Weight in a distant band can pull a mark far out, and the centre too.", "The shares of the highest filled and the lowest empty state are means over any states that are degenerate with them. Those within 0.3 eV can differ, since a flatter band nearby can outweigh that state.", "The remaining notes are on the crystal's structure and ground state.", "The gap in r²SCAN is typically 20 to 30% too narrow, by our tests."], "caution": "Some of these results are doubtful; see the notes after them.", "values": {"filled_shells": {"K 3p": {"electrons_per_atom": 6.0, "centre_eV": -12.23, "lower_mark_eV": -12.4, "upper_mark_eV": -12.1}, "H 1s": {"electrons_per_atom": 1.2, "centre_eV": -1.45, "lower_mark_eV": -4.0, "upper_mark_eV": -0.2}}, "shares_within_0.3_eV_of_the_valence_band_top_percent": {"H 1s": 68, "the rest": 32}, "shares_within_0.3_eV_of_the_conduction_band_bottom_percent": {"H 1s": 11, "the rest": 89}, "shares_of_the_highest_filled_state_percent": {"H 1s": 69, "the rest": 31}, "shares_of_the_lowest_empty_state_percent": {"H 1s": 11, "the rest": 89}}, "structure": {"cell": {"a": 4.533, "b": 5.207, "c": 6.83, "beta": 103.61}, "sites": [["K", "2e", 0.241, 0.25, 0.1129], ["Li", "2e", 0.8235, 0.25, 0.5148], ["Be", "2e", 0.3551, 0.25, 0.6865], ["H", "2e", 0.4069, 0.25, 0.4914], ["H", "2e", 0.6291, 0.25, 0.8416], ["H", "4f", 0.1694, 0.0271, 0.7047]], "relaxed_in": "r²SCAN", "starting_structure": "a calculated one from the Alexandria database"}, "ground_state": {"method": "r²SCAN", "program": "our DFT code", "energy_above_hull_meV_per_atom": 10, "magnetic_order": "none"}, "notes_on_the_results": {"notes": ["The highest energy at which K 3p holds most of the states is −12.03 eV, and the next band begins 7.00 eV above that.", "The rest of the states lies in shells that aren't named, such as most elements' outer s, or in no orbital, as between the atoms. At the conduction-band bottom it is so large that the named shells are a poor description. Most metals' empty p shells aren't projected on, so their neighbours' counts and shares take in part of that weight."]}, "run_times": {"this_property": ["Our DFT code, r²SCAN single point with density of states (14 atoms, 120 k-points, 1,287-point k-mesh for the density of states): 8 s on 16 vCPUs (Intel Xeon)."]}}